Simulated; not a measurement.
{"formula": "Ba2Ag7In12", "space_group": "P-6", "property": "orbital make-up of the electronic states", "method": {"name": "r²SCAN, with Löwdin's projections of the states", "program": "our DFT code", "known_error": "In our tests on 61 crystals, our DFT code and VASP agreed within 0.05 eV on a centre and 1 point on a share nine times in ten, but another choice of orbitals often changes a share by 10 to 60% of itself, and typically moves a centre by 0.1 eV, or by 0.3 for an early metal's d and 0.7 for a metal's p."}, "notes": ["Our DFT code projects the states on free atoms' orbitals, made orthogonal by Löwdin's method, and our own script averages over energy, so counts and shares are approximate.", "A shell's centre is the mean energy of the middle 80% of its filled states, over all its element's atoms, and its marks are the means around their 10% and 90% points. Its count includes its share of the bonds, so a formally empty shell has one too.", "Energies are from the Fermi level, and states are counted down to −12 eV, or −17 for Ba 5p, In 5s and In 5p. A shell may have gaps between its marks, so its centre is a mean and needn't be a level. Weight in a distant band can pull a mark far out, and the centre too.", "Densities of states are of both spins, and are converged to about 5%, except beside narrow peaks and in dips. Those at the Fermi level are averaged over about 0.1 eV, so beside a steep edge they take in its tail.", "The rest of the states lies in shells that aren't named, such as most elements' outer s, or in no orbital, as between the atoms. Most metals' empty p shells aren't projected on, so their neighbours' counts and shares take in part of that weight.", "The empty d shell of Ba is projected on for the shares, and not for the counts.", "The d shell of Ba is wide enough to take in part of the neighbours' states, so its weight at the Fermi level can be too high.", "These states are calculated without spin–orbit coupling, which would split Ba 5p and In 5p."], "structure": {"cell": {"a": 11.34, "c": 4.627}, "sites": [["Ba", "1a", 0, 0, 0], ["Ba", "1d", "1/3", "2/3", 0.5], ["Ag", "1e", "2/3", "1/3", 0], ["Ag", "3j", 0.0562, 0.452, 0], ["Ag", "3k", 0.2515, 0.2259, 0.5], ["In", "3j", 0.1187, 0.7282, 0], ["In", "3j", 0.3799, 0.1897, 0], ["In", "3k", 0.0354, 0.2807, 0.5], ["In", "3k", 0.5425, 0.4283, 0.5]], "relaxed_in": "r²SCAN", "starting_structure": "a calculated one from the Alexandria database"}, "values": {"filled_shells": {"Ba 5p": {"electrons_per_atom": 6.0, "centre_eV": -13.97, "lower_mark_eV": -14.1, "upper_mark_eV": -13.6}, "Ag 4d": {"electrons_per_atom": 9.8, "centre_eV": -5.29, "lower_mark_eV": -6.0, "upper_mark_eV": -4.5}, "In 5s": {"electrons_per_atom": 1.3, "centre_eV": -5.3, "lower_mark_eV": -8.2, "upper_mark_eV": -1.4}, "In 5p": {"electrons_per_atom": 2.2, "centre_eV": -3.03, "lower_mark_eV": -7.2, "upper_mark_eV": -0.5}}, "states_at_the_fermi_level_per_eV_per_atom": 0.36, "mean_states_per_eV_per_atom_in_ranges_from_the_fermi_level": {"−1.5 to 0 eV": 0.4, "−0.3 to 0 eV": 0.4, "0 to 0.3 eV": 0.35, "0 to 1.5 eV": 0.36}, "shares_at_the_fermi_level_percent": {"In 5p": 57, "In 5s": 17, "Ba 5d": 12, "Ag 4d": 5, "the rest": 9}, "states_at_the_fermi_level_per_eV_per_atom_of_its_element": {"Ba 5d": 0.44, "Ag 4d": 0.056, "In 5s": 0.11, "In 5p": 0.36}}, "ground_state": {"method": "r²SCAN", "program": "our DFT code", "energy_above_hull_meV_per_atom": 56, "magnetic_order": "none"}, "notes_on_the_results": {"notes": ["Within 1.5 eV of the Fermi level the density of states, per eV and atom and averaged over about 0.1 eV, is highest (0.46) at +0.70 eV. Within 1.5 eV of the Fermi level it is lowest (0.29) at the upper end of that range."]}, "run_times": {"this_property": ["Our DFT code, r²SCAN single point with density of states, 2 runs (21 atoms, 128 k-points, 686-point k-mesh for the density of states): 64 to 65 s each on 16 vCPUs (AMD EPYC).", "Of these, the runs added for the analysis of the shells (methods run: r²SCAN) used 17 vCPU-minutes.", "Of these, the runs added for the analysis of the Fermi level (methods run: r²SCAN) used 17 vCPU-minutes.", "A calculation may also rest on runs that weren't added for it."]}}